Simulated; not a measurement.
{"formula": "MgZnSe2", "space_group": "I-42d", "property": "self-trapping of a carrier as a small polaron", "of": {"carrier": "electron"}, "method": {"name": "r²SCAN+rVV10 supercell at one k-point, searched from several distortions in PBEsol, with the carrier's self-interaction avoided by taking its energy from an orbital of the distorted, neutral cell and its forces from a run with a twentieth of it", "program": "VASP 6.6.1, with our DFT code for the permittivities", "known_error": "In 34 cases in oxides and halides, of which only three were free holes, it agreed with measurement on whether a carrier traps itself."}, "notes": ["A starting distortion around a single atom was calculated for Zn and Mg, and for no other element.", "The remaining notes are on the crystal's structure and ground state.", "The gap in r²SCAN+rVV10 is typically 20 to 30% too narrow, by our tests."], "caution": "Some of these results are doubtful; see the notes after them.", "values": {"trapping_energy_eV": 0.0}, "structure": {"cell": {"a": 5.8, "c": 11.514}, "sites": [["Mg", "4a", 0, 0, 0], ["Zn", "4b", 0, 0, 0.5], ["Se", "8d", 0.2657, 0.25, 0.125]], "relaxed_in": "r²SCAN+rVV10", "starting_structure": "a calculated one from the Alexandria database"}, "ground_state": {"method": "r²SCAN+rVV10", "program": "our DFT code", "energy_above_hull_meV_per_atom": 25, "magnetic_order": "none"}, "notes_on_the_results": {"notes": ["The supercell has 48 atoms, and its images lie 10.8 Å apart. In that cell, at one mean-value k-point, away from Γ, VASP relaxed three starting distortions with PBEsol, in which none bound the electron, and then the likeliest of them with r²SCAN+rVV10. In r²SCAN+rVV10, at that k-point, the undistorted cell's lowest empty orbital is 59% on Se, 32% on Zn and 10% on Mg, counting only what lies within spheres about the atoms, which would miss much of it if it is s-like.", "No self-trapped electron was found. From the likeliest starting structure it spread too far to count as localised in both functionals, even when the forces that it exerts on the atoms were artificially increased. So the trapping energy is given as 0. A large polaron, wider than the cell, isn't ruled out.", "Another form of this crystal is 1 meV per atom lower, so this one may be unstable to a distortion that this supercell can't hold."]}, "run_times": {"this_property": ["Our DFT code, r²SCAN single point, 2 runs (8 atoms): 7 s (75 k-points) and 12 s (200 k-points) on 4 vCPUs (AMD EPYC).", "Our DFT code, r²SCAN single point with band energies, 2 runs (8 atoms, 75 k-points): 9 s (bands at 3 k-points) and 16 s (bands at 49 k-points) on 4 vCPUs (AMD EPYC).", "Our DFT code, r²SCAN DFPT Γ-point phonons, permittivity and Born charges with their ground state (8 atoms, 75 k-points, further k-points of its own for the field's response): 28 s on 16 vCPUs (AMD EPYC).", "pydefect, finite-size charge corrections: 4 s on 4 vCPUs (AMD EPYC)."]}}